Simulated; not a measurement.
{"formula": "Ag4Al5", "space_group": "C2/m", "property": "relaxed structure and formation energy", "method": {"name": "r²SCAN", "program": "dft", "known_error": "On alloys and other crystals with few anions or none in our tests, it missed measured formation enthalpies by 0.05 eV per atom and volumes by 1.5% on average. Its competing phases and elements may have used any of our builds. Put on one zero, their energies agreed within 0.13 meV per atom in nine of ten, but about one magnetic run in fifty ended in another state."}, "notes": ["A learned potential took the relaxation's first steps, and DFT finished it. No distortion of lower symmetry was looked for, except any that an order of spins or orbitals brings, so the crystal may be unstable against one.", "The hull is built from a list of measured and predicted phases of these elements, in the same method. Most of those were relaxed by a learned potential and then loosely by DFT, which in a few left the potential's cell as it was.", "In our tests the cohesive energies of 22 transition metals missed by 0.4 eV per atom on average, and a compound carries its elements' errors in proportion.", "The states at the Fermi level are averaged over about 0.1 eV.", "A label such as Ag1 counts that element's sites, in the structure's order.", "The formation energy is relative to fcc Ag and fcc Al."], "values": {"formation_energy_eV_per_atom": 0.015, "energy_above_hull_meV_per_atom": 53, "cohesive_energy_eV_per_atom": 3.26, "band_gap_eV": 0.0, "states_at_fermi_level_per_eV_per_atom": 0.32, "unenhanced_sommerfeld_coefficient_mJ_per_K2_per_mol_of_atoms": 0.76, "density_g_per_cm3": 6.35, "volume_Å3_per_atom": 16.47, "magnetic_order": "none", "dimensions_of_bonding": 3, "is_polar": false, "nearest_neighbours_Å": {"Ag–Al": 2.73, "Al–Al": 2.81}, "neighbours": {"Ag1": "7 Al (1 at 2.73, 2 at 2.78 and 4 at 2.84 Å) and 5 Ag (1 at 2.84 and 4 at 2.95 Å) [cuboctahedron]", "Ag2": "8 Al at 2.75 to 2.89 Å and 4 Ag (2 at 2.94 and 2 at 2.95 Å) [cuboctahedron]", "Al1": "6 Al (4 at 2.81 and 2 at 2.95 Å) and 6 Ag (2 at 2.83 and 4 at 2.89 Å) [cuboctahedron]", "Al2": "7 Ag (1 at 2.73, 2 at 2.82 and 4 at 2.84 Å) and 5 Al (1 at 2.85, 2 at 2.88 and 2 at 2.95 Å) [cuboctahedron]", "Al3": "5 Ag (1 at 2.75, 2 at 2.78 and 2 at 2.84 Å) and 7 Al at 2.81 to 2.95 Å [cuboctahedron]"}, "lowest_mixture_of_other_formulas": [{"formula": "AgAl", "space_group": "Pmmn", "share_of_atoms": 0.889, "formation_energy_eV_per_atom": -0.043, "structure_is_from": "Alexandria"}, {"formula": "Al", "share_of_atoms": 0.111}], "energy_above_that_mixture_meV_per_atom": 53}, "structure": {"cell": {"a": 9.371, "b": 2.95, "c": 11.446, "beta": 110.52}, "sites": [["Ag", "4i", 0.1074, 0, 0.438], ["Ag", "4i", 0.2204, 0, 0.8827], ["Al", "2a", 0, 0, 0], ["Al", "4i", 0.3327, 0, 0.3383], ["Al", "4i", 0.4453, 0, 0.7793]], "relaxed_in": "r²SCAN", "before_relaxation": {"source": "a calculated one from the Alexandria database", "space_group": "C2/m", "cell": {"a": 9.359, "b": 2.99, "c": 11.628, "beta": 109.87}, "sites": [["Ag", "4i", 0.1069, 0, 0.4365], ["Ag", "4i", 0.2207, 0, 0.8827], ["Al", "2a", 0, 0, 0], ["Al", "4i", 0.3332, 0, 0.3394], ["Al", "4i", 0.4453, 0, 0.7794]]}}, "notes_on_the_results": {"notes": ["Another structure of this formula, one from Alexandria in space group P-1, lies 15 meV per atom below the crystal. That structure has a formation energy of 0.001 eV per atom and 16.4 Å³ per atom, and is listed with 9 atoms in its primitive cell. On its own mesh of k-points, that structure's gap is zero in r²SCAN.", "No lower state came from starting with parallel spins."]}, "run_times": {"relaxation_and_ground_state": ["The learned potential PET-MAD, first guess at the structure, which DFT may not use (9 atoms): 9 s on 4 vCPUs (AMD EPYC).", "r²SCAN single point, 4 runs (9 atoms): from 8 s (216 k-points, light settings) to 14 s (216 k-points, spin-polarised, light settings) on 4 vCPUs (Intel Xeon), summing to 50 s.", "r²SCAN single point (9 atoms, 735 k-points): 11 s on 16 vCPUs (Intel Xeon).", "r²SCAN relaxation, 2 runs (9 atoms): 23 s (320 k-points, 13 steps) and 24 s (735 k-points, 9 steps) on 16 vCPUs (Intel Xeon).", "r²SCAN single point with band energies (9 atoms, 400 k-points, bands at 462 k-points): 16 s on 16 vCPUs (Intel Xeon).", "Together these used 24 vCPU-minutes."]}}